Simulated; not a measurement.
{"formula": "LaRuSiN", "space_group": "P4/nmm", "property": "Mössbauer parameters", "of": {"nucleus": "99Ru"}, "method": {"name": "r²SCAN", "program": "dft", "known_error": "In our tests its isomer shifts missed 11 measured ones by 0.06 mm/s on average, of a range of 1.9."}, "notes": ["The parameters are for atoms at rest. Velocities are for the γ ray of 89.4 keV. The coupling is eQVzz, for the excited level's tabulated quadrupole moment Q of +231 mb (Stone, IAEA, INDC(NDS)-0833, 2021).", "The isomer shift is against Ru metal, from the density at the nucleus by a straight line that is fitted to the measured shifts of 11 sites. Four of those are complex ions, which we calculated in salts of our own choice. We haven't compared this nucleus's calculated couplings with measured ones."], "structure": {"origin_choice": 2, "cell": {"a": 4.042, "c": 8.143}, "sites": [["La", "2c", 0.25, 0.25, 0.3389], ["Ru", "2a", 0.75, 0.25, 0], ["Si", "2c", 0.25, 0.25, 0.8525], ["N", "2c", 0.25, 0.25, 0.6346]], "relaxed_in": "r²SCAN", "starting_structure": "a calculated one from the Alexandria database"}, "values": {"sites": {"Ru": {"isomer_shift_mm_per_s": -0.17, "quadrupole_coupling_mm_per_s": 0.94, "Vzz_1e21_V_per_m2": 12.2, "asymmetry": 0, "Vzz_axis": "along c"}}}, "ground_state": {"method": "r²SCAN", "program": "dft", "energy_above_hull_meV_per_atom": 0, "magnetic_order": "none"}, "notes_on_the_results": {"notes": ["By Löwdin's projections, Ru's d orbitals hold 7.55 electrons, and dxy + dx²−y² − (dxz + dyz)/2 − dz² is −0.12, with z along the axis of Vzz. These counts move charge from anions to cations, so they compare only between sites with like neighbours, and to about 0.03 electron. A positive imbalance makes Vzz more positive, but uneven p orbitals, which aren't counted, often outweigh it."]}, "run_times": {"this_property": ["r²SCAN single point with electric field gradients (8 atoms, 2,744 k-points): 12 s on 16 vCPUs (AMD EPYC).", "r²SCAN single point with electric field gradients (8 atoms, 1,440 k-points): 23 s on 4 vCPUs (AMD EPYC).", "r²SCAN single point (8 atoms, 648 k-points): 17 s on 4 vCPUs (AMD EPYC).", "Together these used 5.9 vCPU-minutes."]}}